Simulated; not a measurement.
{"formula": "CuAuZn4", "space_group": "C2/m", "property": "plasma frequency and Fermi velocity", "method": {"name": "r²SCAN", "program": "The DFT code and BoltzTraP2 26.3.1", "known_error": "In our tests on 28 metals, its plasma frequencies missed the measured ones by 13% in the median and were mostly too high, most of all in the magnets Fe and FeSn, at 1.7 and 2.6 times the measured."}, "notes": ["BoltzTraP2 interpolated the bands from 1828 irreducible k-points. The sums over the Fermi surface are at 300 K, without spin–orbit coupling. The plasma frequency is Drude's, unscreened. All electrons are taken to have one mean free path λ, which isn't calculated. Correlations that make electrons heavier are left out."], "values": {"plasma_frequency_eV": 8.42, "rms_fermi_velocity_1e5_m_per_s": 13.2, "resistivity_times_mean_free_path_1e-16_ohm_m2": 9.45, "lowest_plasma_frequency_eV": 7.99, "highest_plasma_frequency_eV": 8.9, "resistivity_times_mean_free_path_along_best_axis_1e-16_ohm_m2": 8.56, "resistivity_times_mean_free_path_along_worst_axis_1e-16_ohm_m2": 10.4}, "structure": {"cell": {"a": 4.635, "b": 8.229, "c": 4.614, "beta": 106.76}, "sites": [["Cu", "2a", 0, 0, 0], ["Au", "2d", 0, 0.5, 0.5], ["Zn", "4g", 0, 0.3285, 0], ["Zn", "4h", 0, 0.1632, 0.5]], "relaxed_in": "r²SCAN", "starting_structure": "a calculated one from the Alexandria database"}, "ground_state": {"method": "r²SCAN", "program": "dft", "energy_above_hull_meV_per_atom": 52, "magnetic_order": "none"}, "notes_on_the_results": {"notes": ["The plasma frequency is 8.90 eV at 4° from a, 8.34 at 4° from the normal to the ab plane and 7.99 along b, with a root mean square of 8.42. On their own k-mesh, these sums have 0.22 states per eV and atom at the Fermi level.", "The resistivity times λ is 8.56 × 10⁻¹⁶ Ω m² at 5° from a, 9.57 at 5° from the normal to the ab plane and 10.4 along b, with a harmonic mean of 9.45."]}, "run_times": {"this_property": ["r²SCAN single point with band energies (6 atoms, 525 k-points, bands at 249 k-points): 21 s on 4 vCPUs (AMD EPYC).", "r²SCAN single point with band energies, 4 runs (6 atoms, 525 k-points): from 8 s (bands at 320 k-points) to 17 s (bands at 1,828 k-points) on 16 vCPUs (AMD EPYC), summing to 47 s.", "BoltzTraP2, band interpolation and Boltzmann transport, 3 runs (6 atoms, 4 bands): from 10 s (249 irreducible k-points) to 24 s (1,828 irreducible k-points) on 4 vCPUs (AMD EPYC), summing to 45 s.", "Together these used 17 vCPU-minutes."]}}